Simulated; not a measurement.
{"formula": "V2Cr4Si5", "space_group": "Ibam", "property": "relaxed structure and formation energy", "method": {"name": "r²SCAN", "program": "dft", "known_error": "On magnetic metals in our tests, it missed measured formation enthalpies by 0.08 eV per atom and volumes by 2% on average. Its competing phases and elements may have used any of our builds. Put on one zero, their energies agreed within 0.13 meV per atom in nine of ten, but about one magnetic run in fifty ended in another state."}, "notes": ["A learned potential took the relaxation's first steps, and DFT finished it. No distortion of lower symmetry was looked for, except any that an order of spins or orbitals brings, so the crystal may be unstable against one.", "The hull is built from a list of measured and predicted phases of these elements, in the same method. Most of those were relaxed by a learned potential and then loosely by DFT, which in a few left the potential's cell as it was.", "In our tests the cohesive energies of 22 transition metals missed by 0.4 eV per atom on average, and a compound carries its elements' errors in proportion.", "The states at the Fermi level are averaged over about 0.1 eV.", "A label such as Cr1 counts that element's sites, in the structure's order.", "The formation energy is relative to bcc V, antiferromagnetic bcc Cr and diamond Si.", "Our list of phases has no other structure of this formula, so none was compared.", "r²SCAN puts the magnetic metals Cr, Fe and Co too low in energy beside many of their compounds, so one that has been made can seem unstable, most of all where that element is among its competing phases. In our tests, the formation energies of CoSb, Co₂P, Zr₂Co, HfCo₂, FeGe, FeSi and Cr₃Si lay about 0.1 to 0.2 eV per atom above measured ones, but those of Pt's alloys with Cr or Fe (CrPt₃, FePt, FePt₃ and Fe₃Pt) lay about as far below.", "r²SCAN can give a metal moments that are too large, or that the real one lacks, and can choose the wrong order."], "structure": {"cell": {"a": 7.336, "b": 15.467, "c": 4.728}, "sites": [["V", "8j", 0.1171, 0.1424, 0], ["Cr", "8g", 0, 0.308, 0.25], ["Cr", "8j", 0.2453, 0.4376, 0], ["Si", "4a", 0, 0, 0.25], ["Si", "8j", 0.0861, 0.5655, 0], ["Si", "8j", 0.2036, 0.7878, 0]], "relaxed_in": "r²SCAN", "before_relaxation": {"source": "a guess, made by putting other elements into another crystal's structure, and relaxing or resizing it with learned potentials", "space_group": "Ibam", "cell": {"a": 7.297, "b": 15.48, "c": 4.721}, "sites": [["V", "8j", 0.1155, 0.1437, 0], ["Cr", "8g", 0, 0.3086, 0.25], ["Cr", "8j", 0.2465, 0.4368, 0], ["Si", "4a", 0, 0, 0.25], ["Si", "8j", 0.0872, 0.5649, 0], ["Si", "8j", 0.2043, 0.7874, 0]]}}, "values": {"formation_energy_eV_per_atom": -0.35, "energy_above_hull_meV_per_atom": 3, "cohesive_energy_eV_per_atom": 4.59, "band_gap_eV": 0.0, "states_at_fermi_level_per_eV_per_atom": 0.56, "unenhanced_sommerfeld_coefficient_mJ_per_K2_per_mol_of_atoms": 1.33, "density_g_per_cm3": 5.58, "volume_Å3_per_atom": 12.19, "magnetic_order": "ferromagnetic", "kind_of_order_is_decided_in_this_method": true, "net_moment_μB_per_formula_unit": 5.24, "dimensions_of_bonding": 3, "is_polar": false, "nearest_neighbours_Å": {"Cr–Si": 2.3, "Cr–Cr": 2.36, "Si–Si": 2.36, "V–Si": 2.48}, "neighbours": {"V": "7 Si at 2.48 to 2.68 Å, 7 Cr at 2.85 to 3.14 Å and 2 V at 2.92 Å", "Cr1": "4 Cr (2 at 2.36 and 2 at 2.94 Å), 6 Si (2 at 2.37, 2 at 2.41 and 2 at 2.49 Å) and 4 V (2 at 2.95 and 2 at 3.14 Å)", "Cr2": "7 Si at 2.30 to 2.64 Å, 3 V (2 at 2.85 and 1 at 2.99 Å) and 4 Cr (2 at 2.94 and 2 at 3.05 Å)", "Si1": "2 Si at 2.36 Å, 4 Cr at 2.41 Å and 4 V at 2.64 Å", "Si2": "6 Cr at 2.30 to 2.64 Å, 3 Si (1 at 2.39 and 2 at 2.68 Å) and 1 V at 2.48 Å", "Si3": "5 Cr (1 at 2.35, 2 at 2.41 and 2 at 2.49 Å), 4 V (1 at 2.59, 1 at 2.61 and 2 at 2.68 Å) and 2 Si at 2.72 Å"}, "lowest_mixture_of_other_formulas": [{"formula": "Cr5Si3", "space_group": "P6_3/mcm", "share_of_atoms": 0.364, "formation_energy_eV_per_atom": -0.216, "structure_is_by_analogy": true}, {"formula": "V4CrSi3", "space_group": "I4/mcm", "share_of_atoms": 0.364, "formation_energy_eV_per_atom": -0.553, "structure_is_by_analogy": true}, {"formula": "CrSi2", "space_group": "I4/mmm", "share_of_atoms": 0.273, "formation_energy_eV_per_atom": -0.267, "structure_is_from": "the Materials Project"}], "energy_above_that_mixture_meV_per_atom": 3}, "notes_on_the_results": {"notes": ["The Cr₅Si₃ in the mixture lies 29 meV per atom below a measured form, which is in space group I4/mcm (COD 1527284).", "The CrSi₂ in the mixture lies 21 meV per atom below a measured form, which is in space group P6_422 (COD 1532201).", "The relaxed crystal is itself among the listed phases, one built by analogy with a form of Nb₂Cr₄Si₅."]}, "run_times": {"relaxation_and_ground_state": ["The learned potential PET-OMat, first guess at the structure, which DFT may not use (22 atoms): 12 s on 4 vCPUs (AMD EPYC).", "r²SCAN single point (22 atoms, 48 k-points, spin-polarised): 23 s on 4 vCPUs (AMD EPYC).", "r²SCAN single point, 37 runs: from 9 s (22 atoms, 200 k-points, light settings) to 99 s (44 atoms, 216 k-points, spin-polarised) on 16 vCPUs, summing to 22 min.", "r²SCAN relaxation, 4 runs (spin-polarised): from 23 s (22 atoms, 135 k-points, 6 steps) to 55 s (44 atoms, 80 k-points, 6 steps) on 16 vCPUs (AMD EPYC), summing to 2.9 min.", "r²SCAN single point, 2 runs (22 atoms, 200 k-points, spin-polarised, light settings): 89 s to 2.8 min each on 16 vCPUs (AMD EPYC).", "r²SCAN single point with band energies (22 atoms, 432 k-points, bands at 175 k-points, spin-polarised): 66 s on 16 vCPUs (AMD EPYC).", "Together these used 8.2 vCPU-hours."]}}